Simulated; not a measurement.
{"film": "Ni", "face": "Ni(111)", "precursor": "NiCl2", "co_reactants": ["CH3CH2I", "H2"], "about": "A calculated cycle of thermal atomic layer deposition (ALD), in growth on one face of the film itself, so it says nothing of nucleation on another material. Its values are calculated, and use a measurement only where they say so. The precursor and the process may never have been tried, and volatility wasn't calculated. * marks an adsorbed species, (g) a gas and (s) a solid. Formulas show which atoms are joined, and no multiple bonds.", "caveat": "In rev-vdW-DF2's tests of this slab with Cl, CO and an adatom, a finer k-mesh than the energies' moved an energy of adsorption by up to 0.01 eV (0.8%), a wider cell (where the site was the same) by 0.007 eV (0.4%), and more held layers by 0.01 eV (0.6%), where the percentages are of those energies' mean size. r²SCAN+rVV10 makes the clean slab a stronger magnet than rev-vdW-DF2 does (0.81 μB an atom against 0.65), and can stand apart on it: counted from CH₄ and H₂, it puts a C atom 0.48 eV higher, against at most 0.13 on the pure metals without spin.", "series": ["Thermal ALD on Ni(111) with CH3CH2I and then H2, in which the metal's precursor changes", "Thermal ALD on Ni(111) from NiCl2, in which the co-reactant changes", "Thermal ALD from NiCl2 and CH3CH2I and then H2, in which the film or its face changes"], "conditions": "NiCl2 at 10 Pa for 2 s, then CH3CH2I at 100 Pa for 10 s, then H2 at 100 Pa for 10 s, each followed by 5 s in vacuum. Single NiCl2 units are in equilibrium with larger molecules, which are taken to land as such units with no barrier.", "method": {"slab": "The slab was cut from the crystal at rev-vdW-DF2's lattice (a = 3.497 Å), and is 6.1 Å thick, with its lowest 50% of atoms held. It's a magnet in rev-vdW-DF2, with up to 0.7 μB on an atom, and the learned potentials that proposed its structures take no spin.", "dft": "Plane-wave PAW DFT in our DFT code. Each adsorbed fragment and each step was calculated alone on a slab about 11 to 14 Å wide. Learned potentials proposed poses and paths, and rev-vdW-DF2 gave the structures and the adsorbates' harmonic vibrations. r²SCAN+rVV10, optB88-vdW and RPBE are single points on those. optB88-vdW is close kin to rev-vdW-DF2, so their agreement shows little. RPBE has no dispersion, and can leave a molecule unbound on those structures, which acts as a false barrier to its landing, so its kinetics means little for bulky precursors.", "network": "The steps were listed by rule: the loss of each ligand, the scissions of small fragments, chosen transfers of H and of ligands, and the ways to volatile products. A step outside that list may be faster. A metal complex or silane that any of our cycles doses is taken only in the pose in which it lands, even where a step makes it on the face. Some have a form that is lower by 0.2 to about 2 eV, so such a step can be far too slow. A larger ligand breaks down only by the one or two routes that a rough search with the learned potential PET-MAD found easiest, and takes H in one order. That choice matters: for one Ru precursor, adding other cycles' carbon fragments cut the growth 7 to 600 times, and the precursor's own deposition thousands of times.", "rates": "Harmonic transition-state theory, on the adsorbates' own modes less a saddle's lowest, with those under 50 cm⁻¹ raised to that, and ideal gases with their full entropy. There's no tunnelling, and equivalent paths count once. Diffusion and a molecule's landing in its adsorbed state are assumed to have no barrier. An atom joins or leaves a solid, with no barrier, as a bare adatom. On a flat face a lone one usually lies well above the solid, so the last ligand may leave more easily at a real step or island. A metal atom can also do so with one of the face's O, as at a kink, and in a further run with one halogen. Either can give etching, which may or may not be real. Where DFT's layers of a compound film's own elements, or of Al or Zn, gather into islands, atoms also pass straight between those and the solids, which can speed etching as well as growth, though a step's values are a lone adatom's. Other atoms first have to leave theirs.", "simulation": "Our own mean-field rate equations, with 15 sites a nm² and nothing fitted to measurements, ran from the clean face for up to 100 cycles. Residues can go on building up for thousands, so even a growth that isn't marked as still changing may later fall, or stop. By-products never return, one with a metal, Si or B but no C or H leaves no faster than its vapour pressure in that functional allows (where it isn't also a reactant, and the calculated solids and 100 Pa of O2 can make it up; RPBE's is often many powers of ten above the others', and can give false etching), and the face keeps its structure. In a cycle, residues stay on top and block the face, and a solid that their chemical potentials favour is only noted. The precursor was also run by itself, on the steps that all its cycles on this face share, and once more with its metal's carbides, nitrides, oxides and phosphides free to grow and one atomic layer of the film within reach. Any carbon of its own can also become graphite, with no barrier, in a third such run, and in no other. In those three its own O, and its N except on a nitride, are crowded as its other fragments are. No other solid has a surface of its own, so the model can miss the growth of an oxide that ends a real window. The cycles ended sooner only where they repeated exactly, or were very slow to integrate. Any others are marked as still changing if their deposit varied by over 5% plus 0.005 atoms a nm² in the last 30, unless they swing. A swing's mean can depend on the time steps. Bare foreign adatoms that are under 1e-20 a site name no solid, unless the face also holds islands of them, or bare carbon chains.", "crowding": "A fragment's binding weakens as in DFT's layers of it, or of one with the same two or more atoms other than H, and steeply beyond the densest, which a small cell can make too sharp for a large ligand. Any other, and NH3, is raised by the layer's spreading pressure times its van der Waals footprint, and if it's volatile by at most its binding. Any attraction in DFT's layers is left out, unless single atoms gather into islands. A gas with a calculated vapour pressure counts as volatile above 1e-4 Pa, a sharp switch that can itself start or stop the growth. Only this cycle's own layers lend their curves, so another cycle on this face may crowd the same fragment differently. A molecule that may lie on top of the layer takes almost no room, so one that evaporates slowly can pile up past a layer. A metal complex's saddle is raised as its reactants are, and any other by the mean of its two sides. There are no hydrogen bonds between unlike species, so NH3 and H2O are hindered too much. In 5678 of our rev-vdW-DF2 calculations of a fragment or a saddle in a layer of another, made after this rule was chosen, the mean rise was 0.52 eV, and 0.80 eV by this rule, whose mean error was 0.50 eV (77% of the rises' mean size). 40% of those layers were of O, CO, Cl or F, and 75% on pure metals. A full layer can jam, since a step's products need their whole size in it, which can give a false lack of growth. Growth can be very sensitive to those sizes: making one residue 7% smaller cut one cycle's a hundredfold, and giving fragments that differ only in H their own sizes, in place of one, moved some onsets by over 200 K, in several functionals alike. The model also assumes that H crowds only H, that bare metal atoms crowd only each other, that a co-reactant's own O, N, halogen, Si, B, Al or Zn species crowd only each other (but for O beside a halide or oxide precursor), and that all the rest crowd each other. In DFT's layers those groups do crowd each other. The assumption stands in for a real layer's defects and for reactions on top of it, so the groups' amounts can add up to more than a real face holds. One further run has a single group. Where a layer was calculated in two cells, and its lone fragment binds more strongly in the wider one than in the narrower, that gain is left out, as is any smaller repulsion."}, "checks_against_measurements": ["This model missed our pass mark against published processes (70% of each outcome right, and temperatures within 50 K, better than guessing their median and 75% in order). So did an earlier version, whose cases guided its changes. It ran at its own doses, on flat faces, and is fitted to no case, but wasn't built blind to any. Growth counted, self-limited or not, at any temperature that the paper tried, unless one foreign solid stayed favoured. The figures are rev-vdW-DF2's. Its new cases are too few for a pass. Of 6 processes that grew the metal, it grew it in 3, but all of those are just old cases with one more dose. In 6 that grew an oxide or a nitride, it grew no metal, but nothing else either. For 7 precursors, its temperatures of decomposition were a mean 219 K from the published ones (42% of the absolute temperature; +162 K with its sign), or 120 K (23%; +40 K) if their carbon can become graphite, against 85 K for guessing their median. Many of the published ones are only upper bounds, and one is disputed. On the old cases, which are no test of the changes, it grew the metal in 19 of the 24 that did (RPBE in 4, and rev-vdW-DF2 in 2 if every adsorbate crowds every other), and wrongly in 3 of the 11 that didn't. It was off by 78 K (16%; +58 K) in 18 lowest reported temperatures of growth, against 47 K for guessing, and by 267 K (50%; +255 K) in 8 of decomposition, or 126 K (24%; +37 K) with graphite, against 86 K. Temperatures outside 50 to 650 °C count as those ends, and without graphite 9 of the 15 precursors didn't decompose below 650 °C. Most of the processes that grew the metal burn the ligands of Ru, Rh or Ir, and none confirms the model's growth from a chloride, or of a silicide or an aluminide.", "The model also missed our pass mark on published processes for Co, Cu, Ni, Pt, W and four nitrides, with no silicide or aluminide among them. They were listed beforehand, but the model was then changed after runs on closely related cycles, and a few weren't calculated. In rev-vdW-DF2 it grew the metal in 13 of 15 that did (7 if every adsorbate crowds every other, and 4 in RPBE), though two of those were only a Cu precursor's own decomposition. The count stayed at 13 until more of nitrogen's steps were added, which made it 14, but that came after these results had been seen, so the gain is no test. It grew the metal in just 2 of 12 more that had been set aside as poorer tests. It grew a conducting nitride in 2 of 10 that did, and only from 450 °C. Of 28 that gave an oxide, another nitride or nothing, it wrongly grew the conductor in 11 (4 with that crowding), and nothing in 14. With O₂ or O₃ as the only co-reactant, all 12 processes of Co, Cu, Ni and W really gave oxides, but it gave the metal in 7. It was off by a mean 122 K (23% of the absolute temperature; +89 K with its sign) in 11 lowest reported temperatures of growth, most of all on the nitrides, against 79 K for guessing their median. In 11 temperatures of decomposition, many only bounds and none on Cu or Ni, it was off by 264 K (51%; +264 K), or 135 K (26%; +84 K) with graphite, against 66 K. Those figures count as 650 °C the 2 that didn't grow below that, and the 7 that didn't decompose (1 with graphite).", "Against the tabulated enthalpies of 26 whole reactions of 12 precursors (halides, carbonyls and RuO₄), for each molecule of precursor, the mean absolute error was 1.57 eV (47% of the mean size) in rev-vdW-DF2, 1.59 (47%) in r²SCAN+rVV10, 1.94 (57%) in optB88-vdW and 1.76 (52%) in RPBE. Every one was too far uphill in every method, so the methods' spread doesn't show this error. VASP repeated three of them in all but RPBE, and was a further 0.05 to 0.36 eV uphill (2% to 13% of the error). In rev-vdW-DF2, 93 differences between them of over 0.3 eV (5.1 on average) were 15% off, and 95% had the right sign. So rev-vdW-DF2 missed our pass mark (0.5 eV and 15%). For 3 that burn two precursors' ligands, the mean absolute error was 5.53 eV (8.9% of the mean size) in rev-vdW-DF2, 4.46 (7.1%) in r²SCAN+rVV10, 5.67 (9.1%) in optB88-vdW and 4.88 (7.8%) in RPBE. So rev-vdW-DF2 missed our pass mark (the same).", "Against 15 barriers of small molecules on Ru, Rh, Ir and NiAl, derived from measurements (three are those of functionals that match molecular beams, one of them RPBE), the mean absolute error was 0.41 eV (46% of the mean size) in rev-vdW-DF2, 0.50 (55%) in r²SCAN+rVV10, 0.35 (39%) in optB88-vdW and 0.16 (18%) in RPBE. On average rev-vdW-DF2 put the 7 from the gas 0.56 eV (77%) too low, the 5 splittings on the surface 0.29 eV (31%) too low and the 3 recombinations 0.28 eV (22%) too high. In rev-vdW-DF2, 29 differences between them of over 0.2 eV (0.87 on average) were 58% off, and 86% had the right sign. So rev-vdW-DF2 missed our pass mark (0.2 eV and 25%, with differences under 50% off and 85% right in sign). RPBE met it. Trends between faces are barely tested. No measured case had a halogen, a precursor or a large ligand, or was on Mo or a silicide.", "Against 9 binding energies of H, O and small molecules on Ru, Rh and Ir, derived from measurements, the mean absolute error was 0.33 eV (29% of the mean size) in rev-vdW-DF2, 0.49 (43%) in r²SCAN+rVV10, 0.33 (29%) in optB88-vdW and 0.29 (25%) in RPBE. In rev-vdW-DF2, all of them were too strong. RPBE's error is mostly that of NH₃ and two alkanes, which it binds too weakly or not at all. In rev-vdW-DF2, 7 differences between them of over 0.2 eV (0.61 on average) were 25% off, and 100% had the right sign. So rev-vdW-DF2 missed our pass mark (0.2 eV and 25%, with differences under 50% off and 85% right in sign). Trends between faces are barely tested. No measured case had a halogen, a precursor or a large ligand, or was on Mo or a compound."], "this_network": {"fragments": 34, "steps": {"with a saddle": 36, "with an estimated top": 5, "dropped, since a fragment of theirs falls apart by itself": 5}, "layers": 8}, "how_steps_are_given": "Each functional's list is the reaction energy and the barrier (electronic, in eV), and log10 of the rate constant per second at 200, 300 and 400 °C. All are for the bare face, and count from reactants that lie apart, so crowding changes them. A rate is the constant times each reactant's coverage, and a landing's is for one site at its dose's pressure. The bonds and the prefactor are rev-vdW-DF2's, and the prefactor goes with the electronic barrier at 300 °C. The lists of fastest steps rank only scissions, chosen transfers and desorption, and not additions or most other reverse steps, which may be faster.", "cycle": {"simulation": "rev-vdW-DF2's at 275 °C", "outcome": "self-limited growth", "its last cycle's balance for each Ni atom, to two figures, without traces but with side reactions, which an endless supply of gas can make huge": "0.091 [NiCl2]2(g) + 0.82 NiCl2(g) + 0.99 H2(g) → Ni(s) + 2 HCl(g)", "route": "One closed route along that cycle's net flows, for one unit of Ni. Others run beside it, so its net reaction needn't be the balance. On balance this route takes up no CH3CH2I.", "net": {"reaction": "NiCl2(g) + H2(g) → Ni(s) + 2 HCl(g)", "electronic energy, and free energy at 200, 300 and 400 °C with each gas at 1 bar, in eV": {"rev-vdW-DF2": [-1.43, -1.29, -1.26, -1.24], "r²SCAN+rVV10": [-1.07, -0.93, -0.91, -0.89], "optB88-vdW": [-1.27, -1.13, -1.11, -1.08], "RPBE": [-0.96, -0.82, -0.8, -0.77]}, "agreement": "The functionals agree on the sign at 300 °C, where they differ by up to 0.46 eV, or 45% of its mean size.", "by_other_methods": {"about": "Enthalpy at 298 K, partly from measurement. The gases and the solid's free atoms are in each method, in Gaussians, with rev-vdW-DF2's vibrations. The atoms condense by their elements' measured enthalpies of sublimation (CRC Handbook, 2000), and a compound forms from its elements in rev-vdW-DF2. It has no spin–orbit coupling, whose lowering of a heavy atom would put deposition further downhill. No rate or simulation uses it. Against the tabulated enthalpies of 12 reductions of gaseous halides and oxides by H₂, the mean absolute error was 0.46 eV (20% of the mean size) in ωB97M-V, 0.55 (23%) in ωB97M(2) and 0.35 (15%) in CCSD(T). So ωB97M-V missed our pass mark (0.5 eV and 15%). On the 26 reactions by which the slabs' methods were checked, the mean absolute error was 0.72 eV (21% of the mean size) in ωB97M-V, 0.85 (25%) in ωB97M(2) and 0.32 (9.4%) in CCSD(T). On the 3 that burn ligands, the mean absolute error was 1.68 eV (2.7% of the mean size) in ωB97M-V, 1.68 (2.7%) in ωB97M(2) and 0.32 (2.1%) in CCSD(T) (on the 1 that gave a value). No scored case had Rh or Ir. The double hybrid ωB97M(2) can break down on Ni and Co complexes: it gives 4.0 eV for Ni(CO)4 → Ni + 4 CO, over twice CCSD(T)'s 1.9. No scored case had Co.", "enthalpy_at_25_°C_eV": {"CCSD(T)": -1.19, "ωB97M-V": -1.25, "ωB97M(2)": -1.04}}}, "doses": [{"dose": "NiCl2", "sum": "NiCl2(g) → Ni(s) + 2 Cl*", "steps": [{"step": "NiCl2(g) → NiCl2*", "rev-vdW-DF2": [-3.18, 0.0], "r²SCAN+rVV10": [0.0], "optB88-vdW": [-3.14, 0.0, 3.5], "RPBE": [-1.83, 0.0, 3.9]}, {"step": "NiCl2* → NiCl* + Cl*", "rev-vdW-DF2": [0.14, 0.32, 9.3, 9.8, 10.3], "r²SCAN+rVV10": [0.07, 0.27, 9.8, 10.3, 10.6], "optB88-vdW": [0.14, 0.32, 9.3, 9.9, 10.3], "RPBE": [0.12, 0.31, 9.4, 10.0, 10.4], "bonds_at_the_saddle": "Ni–Cl 2.81 Å", "log10_prefactor": 12.7}, {"step": "NiCl* → Ni* + Cl*", "rev-vdW-DF2": [0.01, 0.23, 9.9, 10.4, 10.7], "r²SCAN+rVV10": [-0.02, 0.14, 10.9, 11.2, 11.4], "optB88-vdW": [0.05, 0.28, 9.5, 10.0, 10.4], "RPBE": [0.12, 0.37, 8.5, 9.1, 9.6], "bonds_at_the_saddle": "Ni–Cl 2.77 Å", "log10_prefactor": 12.4}, {"step": "Ni* → Ni(s)", "reaction_energy_eV": {"rev-vdW-DF2": -1.17, "r²SCAN+rVV10": -1.26, "optB88-vdW": -1.11, "RPBE": -1.05}}]}, {"dose": "H2", "sum": "H2(g) + 2 Cl* → 2 HCl(g)", "steps": [{"step": "H2(g) → H2*", "rev-vdW-DF2": [-0.26, 0.0, 5.8, 5.7, 5.7], "r²SCAN+rVV10": [-0.35, 0.0, 5.8, 5.7, 5.7], "optB88-vdW": [-0.2, 0.0, 5.8, 5.7, 5.7], "RPBE": [0.0, 0.0, 4.2, 4.4, 4.5]}, {"step": "H2* → 2 H*, with no saddle by assumption", "note": "Many starts of H2* fell apart as they relaxed on the learned potential PET-MAD, so the simulation lets it split and rejoin with no saddle, beside any path that has one. DFT didn't test that.", "reaction_energy_eV": {"rev-vdW-DF2": -0.82, "r²SCAN+rVV10": -0.85, "optB88-vdW": -0.79, "RPBE": -0.76}}, {"step": "Cl* + H* → HCl*", "times": "2", "note": "Its top isn't a converged saddle, but is held where a learned potential's was.", "rev-vdW-DF2": [1.69, 1.76, -0.1], "r²SCAN+rVV10": [1.96, 2.07, -6.8, -2.8, 0.0], "optB88-vdW": [1.63, 1.68, -2.6, 0.6, 2.9], "RPBE": [1.41, 1.41, 0.2, 3.0, 5.0], "log10_prefactor": 15.4}, {"step": "HCl* → HCl(g)", "times": "2", "rev-vdW-DF2": [0.23, 0.23, 11.3, 11.6, 11.8], "r²SCAN+rVV10": [0.32, 0.32, 10.4, 10.8, 11.1], "optB88-vdW": [0.26, 0.26, 11.0, 11.4, 11.6], "RPBE": [-0.19, 0.0, 13.0, 13.1, 13.1], "log10_prefactor": 13.7}]}]}, "competing_reactions": {"fastest_steps_of_each_reactant_and_ligand": {"NiCl2*": [{"step": "NiCl2* → NiCl* + Cl*", "values": "as above"}, {"step": "NiCl2* + H* → NiCl* + HCl*", "note": "Its top is the highest of several saddles.", "rev-vdW-DF2": [1.83, 1.87, -5.4, -1.8, 0.7], "r²SCAN+rVV10": [2.04, 2.1, -7.9, -3.9, -1.1], "optB88-vdW": [1.77, 1.78, -4.5, -1.0, 1.4], "RPBE": [1.53, 1.53, -1.3, 1.8, 3.9], "bonds_at_the_saddle": "Ni–Cl 3.53 Å, Cl–H 1.30 Å", "log10_prefactor": 14.6}, {"step": "NiCl2* → NiCl2(g)", "rev-vdW-DF2": [3.18, 3.18, -16.5, -10.7, -6.7], "r²SCAN+rVV10": [-17.1, -11.3, -7.2], "optB88-vdW": [3.14, 3.14, -16.1, -10.4, -6.4], "RPBE": [1.83, 1.83, -2.2, 1.1, 3.3], "log10_prefactor": 17.2}], "CH3CH2I*": [{"step": "CH3CH2I* → CH3CH* + H* + I*", "note": "Its top isn't a converged saddle, but is held where a learned potential's was. In DFT further bonds parted beyond its top. No minimum was found for CH3CHI*, whose pieces stand for it.", "rev-vdW-DF2": [-1.4, 8.9, 9.4, 9.7], "r²SCAN+rVV10": [-1.62, 0.25, 9.3, 9.7, 9.9], "optB88-vdW": [-1.26, 0.33, 8.5, 9.0, 9.4], "RPBE": [-0.99, 6.5, 7.4, 8.0], "log10_prefactor": 11.9}, {"step": "CH3CH2I* → C2H5* + I*", "note": "Its top isn't a converged saddle, but is held where a learned potential's was.", "rev-vdW-DF2": [-1.13, 7.9, 8.8, 9.4], "r²SCAN+rVV10": [-1.47, 0.41, 9.0, 9.6, 10.1], "optB88-vdW": [-1.04, 0.54, 7.6, 8.5, 9.1], "RPBE": [-0.8, 0.75, 5.4, 6.7, 7.6], "log10_prefactor": 13.2}, {"step": "CH3CH2I* → CH3CH2I(g)", "rev-vdW-DF2": [1.1, 1.1, 4.9, 6.8, 8.1], "r²SCAN+rVV10": [1.18, 1.18, 4.0, 6.1, 7.5], "optB88-vdW": [1.11, 1.11, 4.8, 6.7, 8.0], "RPBE": [0.15, 0.15, 13.0, 13.1, 13.1], "log10_prefactor": 16.5}], "H2*": [{"step": "H2* → 2 H*", "rev-vdW-DF2": [-0.82, 0.07, 13.0, 13.1, 13.1], "r²SCAN+rVV10": [-0.85, 0.07, 13.0, 13.1, 13.1], "optB88-vdW": [-0.79, 0.1, 12.8, 12.9, 12.9], "RPBE": [-0.76, 0.09, 12.9, 13.0, 13.0], "bonds_at_the_saddle": "H–H 1.13 Å", "log10_prefactor": 13.7}, {"step": "H2* → H2(g)", "rev-vdW-DF2": [0.26, 0.26, 11.8, 12.2, 12.4], "r²SCAN+rVV10": [0.35, 0.35, 10.9, 11.4, 11.7], "optB88-vdW": [0.2, 0.2, 12.5, 12.7, 12.9], "RPBE": [0.0, 0.0, 13.0, 13.1, 13.1], "log10_prefactor": 14.4}]}, "the_precursor_alone": {"about": "One dose and purge of the precursor on the clean face at 400 °C, in rev-vdW-DF2's simulation.", "gases_given_off_less_taken_up_per_nm2": {"NiCl2(g)": -6.2, "[NiCl2]2(g)": -0.019}, "left_on_each_nm2": {"Cl*": 7.7}, "doubt": "For its gases to leave at 400 °C, the model's crowding has to weaken their binding: Cl2's by at least 2.2 eV. On a real face they may stay, or react in another way.", "one_of_its_routes": "NiCl2(g) → Ni(s) + 2 Cl*", "steps": [{"step": "NiCl2(g) → NiCl2*", "values": "as above"}, {"step": "NiCl2* → NiCl* + Cl*", "values": "as above"}, {"step": "NiCl* → Ni* + Cl*", "values": "as above"}, {"step": "Ni* → Ni(s)", "values": "as above"}]}, "by_thermodynamics": {"about": "Each reactant's most favourable overall reaction by itself or with the film, whatever its rate, among the calculated solids and this network's gases, by rev-vdW-DF2's free energy at 300 °C.", "NiCl2": {"reaction": "NiCl2(g) → NiCl2(s)", "electronic energy, and free energy at 200, 300 and 400 °C with each gas at 1 bar, in eV": {"rev-vdW-DF2": [-2.03, -1.04, -0.84, -0.64], "r²SCAN+rVV10": [-2.61, -1.61, -1.41, -1.22], "optB88-vdW": [-2.18, -1.18, -0.99, -0.79], "RPBE": [-0.91, 0.09, 0.48]}}, "CH3CH2I": {"reaction": "1/2 Ni(s) + CH3CH2I(g) → 1/2 NiI2(s) + 3/4 C(s) + 5/4 CH4(g)", "electronic energy, and free energy at 200, 300 and 400 °C with each gas at 1 bar, in eV": {"rev-vdW-DF2": [-1.06, -1.09, -1.09, -1.08], "r²SCAN+rVV10": [-1.4, -1.42, -1.42, -1.42], "optB88-vdW": [-1.18, -1.21, -1.21, -1.2], "RPBE": [-0.65, -0.67, -0.67, -0.67]}, "agreement": "The functionals agree on the sign at 300 °C, where they differ by up to 0.75 eV, or 68% of its mean size."}, "H2": "none"}, "decomposition_in_the_gas": {"method": "Single points in Gaussian bases in our DFT code, on PBE0-D3(BJ) structures, for the single steps that a search with the learned potential OrbMol-v2 found likeliest. Saddles have transition-state theory's rates, and bonds that break without one a ceiling, from rejoining at every collision. The rates are for 10 Pa of the vapour in 100 Pa of N2, and are forward ones alone, so less is lost where the products rejoin. Surfaces, chains and routes of several steps aren't counted, and can be far faster. Against 5 measured rates of silanes' and aluminium alkyls' eliminations at high pressure, the rates were off by a mean factor of 18.1 in ωB97M-V, 19.8 in PBE0-D3(BJ) and 86.0 in r²SCAN-D4. As free-energy barriers, in ωB97M-V, 8 differences between them of over 0.2 eV (0.68 on average) were 29% off, and 100% had the right sign. So ωB97M-V missed our pass mark (tenfold, with differences under 50% off and 85% right in sign). No transition metal's rate was checked, nor the slowing at low pressure. These rates aren't in the simulation.", "NiCl2": {"fastest_at_400_°C": "NiCl2 → NiCl + Cl", "doubts": ["These are the rates of the route through single NiCl2 alone, and neither the vapour's rate nor a ceiling on it: at 300 °C it's mostly oligomers, which may decompose far faster by themselves."], "log10 of the calculated channels' forward rate per second at 200, 300 and 400 °C": {"ωB97M-V": [-29.8, -21.9, -16.8], "PBE0-D3(BJ)": [-31.4, -23.2, -17.9], "r²SCAN-D4": [-35.1, -26.2, -20.6], "ωB97M(2)": [-28.6, -20.9, -16.0], "CCSD(T)": [-32.5, -24.1, -18.7]}, "notes_on_the_results": {"doubts": ["The splitting of Ni2Cl4 isn't counted as decomposition. In ωB97M-V, under 0.1% of the formula units in 10 Pa are single NiCl2 at 100 °C, and 96.7% at 400 °C. The total lacks their reactions with each other, and the oligomers' own channels."]}}, "CH3CH2I": {"fastest_at_400_°C": "CH3CH2I → C2H5 + I", "log10 of a ceiling on the calculated channels' forward rate per second at 200, 300 and 400 °C": {"ωB97M-V": [-9.1, -5.1, -2.4], "PBE0-D3(BJ)": [-9.4, -5.3, -2.5], "r²SCAN-D4": [-8.0, -4.2, -1.5], "ωB97M(2)": [-10.2, -6.0, -3.1], "CCSD(T)": [-10.0, -5.8, -3.0]}}, "H2": {"fastest_at_400_°C": "H2 → 2 H", "log10 of a ceiling on the calculated channels' forward rate per second at 200, 300 and 400 °C": {"ωB97M-V": [-39.8, -31.6, -25.8], "PBE0-D3(BJ)": [-38.0, -30.1, -24.5], "r²SCAN-D4": [-39.4, -31.3, -25.6], "ωB97M(2)": [-39.8, -31.6, -25.8], "CCSD(T)": [-40.2, -31.9, -26.1]}}}}, "simulated_growth": {"about": "Simulated every 25 °C. Growth is the metal's atoms a nm² in the last cycle, and counts from 0.15. It's unlimited, as in chemical vapour deposition, if it's over 30 or if a dose of the precursor by itself still deposits over a quarter as much after 200 to 1,900 s of it, on the shared steps, which lack any traps or routes that this cycle's add. That deposit may then still be changing, by tenfold or more. What one reactant deposits otherwise is named at about that share, and etching is a net loss of the metal. Such rates assume an endless supply of gas. Self-limited growth needn't be saturated, since the cycle may clear the residues that stop a reactant by itself. A window is where growth is self-limited, the metal's share of the deposit is within 9 at.% of the film's, the precursor doesn't go on depositing with its residues, and no foreign solid is named. One is named only if it's favoured at the end of every dose (in unlimited growth, of the precursor's), among the elements and the incomplete set of compounds, nearly all binary, that were calculated. The face also has to hold over one atom a nm² of each of its foreign elements, even if only in whole ligands, so a solid may be favoured within a window too. Of several, the one that gains most for each of its atoms is named, though another may be more stable. All four functionals put every checked deposition from a halide, a carbonyl or RuO4 too far uphill, by about half of its enthalpy's mean size, so a lack of growth, or etching, may be false even where they agree.", "doubt": "For this halide the functionals may err downhill. rev-vdW-DF2's enthalpy of NiCl2(g) → Ni(s) + Cl2(g) at 25 °C is 0.29 eV, 63% under CCSD(T)'s 0.78 (which uses the metal's measured sublimation), and optB88-vdW's is near it. So their growth, above all by the precursor alone, may be false or begin too cold. In rev-vdW-DF2 NiCl2's dose is over 10,000 times its vapour pressure at 50 to 275 °C, so it would probably just condense there. The model doesn't let it, so any growth there may be false.", "rev-vdW-DF2": {"°C": [100, 150, 200, 250, 300, 350, 400], "Ni in a cycle": [0.02, 0.43, 1.4, 2.0, 3.5, 4.5, 6.2], "Ni from the precursor alone": [0.02, 0, 0, 0, 0.053, 0.41], "at_125_°C_where_the_cycles_give_no_growth": {"left_on_each_nm2": {"Cl*": 8.0, "I*": 1.5}, "most_limiting_step": "Cl* + H* → HCl*, in the dose and purge of H2. Its barrier on the bare face is 1.76 eV. Made ten times faster both ways, it raises the growth a few cycles later from 0.12 to 0.45, the most of 12 tried that pile up no residue. Over the last 20 of 200 more cycles the mean growth is 0.44 with that haste, and 0.12 without."}}, "r²SCAN+rVV10": {"outcomes": {"50 to 175 °C": "no growth of Ni, with solid NiCl2 favoured", "200 to 650 °C": "self-limited growth"}, "°C": [100, 150, 200, 250, 300, 350, 400], "Ni in a cycle": [0, 0.022, 0.27, 0.84, 2.1, 2.1], "Ni from the precursor alone": [0.013, 0, 0, 0, 0, 0, 0], "at_175_°C_where_the_cycles_give_no_growth": {"left_on_each_nm2": {"Cl*": 8.4, "I*": 0.57}, "most_limiting_step": "Cl* + H* → HCl*, in the dose and purge of H2. Its barrier on the bare face is 2.07 eV. Made ten times faster both ways, it raises the growth a few cycles later from 0.14 to 0.22, the most of 4 tried that pile up no residue. Over the last 20 of 200 more cycles the mean growth is 0.22 with that haste, and 0.14 without."}}, "optB88-vdW": {"outcomes": {"50 to 100 °C": "no growth of Ni", "125 to 400 °C": "self-limited growth", "425 to 650 °C": "unlimited growth"}, "°C": [100, 150, 200, 250, 300, 350, 400], "Ni in a cycle": [0.024, 0.52, 1.6, 2.0, 4.2, 4.9], "Ni from the precursor alone": [0.017, 0, 0, 0, 0.028, 0.22, 1.1], "at_100_°C_where_the_cycles_give_no_growth": {"left_on_each_nm2": {"Cl*": 8.1, "I*": 0.47, "CH3C*": 0.16}, "most_limiting_step": "Cl* + H* → HCl*, in the dose and purge of H2. Its barrier on the bare face is 1.68 eV. Made ten times faster both ways, it raises the growth a few cycles later from 0.024 to 0.14, the most of 15 tried that pile up no residue. Over the last 20 of 200 more cycles the mean growth is 0.14 with that haste, and 0.024 without."}}, "RPBE": {"outcomes": {"50 to 475 °C": "self-limited growth", "500 to 625 °C": "no growth of Ni", "650 °C": "unlimited growth"}, "°C": [100, 150, 200, 250, 300, 350, 400], "Ni in a cycle": [0.69, 1.1, 1.6, 2.4, 2.4, 2.2, 1.4], "Ni from the precursor alone": [0, 0, 0, 0, 0, 0, 0]}, "rev-vdW-DF2, if every adsorbate crowds every other": {"50 to 125 °C": "no growth of Ni", "150 to 375 °C": "self-limited growth", "400 to 650 °C": "unlimited growth"}, "rev-vdW-DF2, if a metal atom can join or leave the film with one halogen, as at a kink": {"50 to 125 °C": "no growth of Ni", "150 to 325 °C": "self-limited growth", "350 to 650 °C": "unlimited growth"}}, "one_simulated_cycle": {"about": "Cycle 16 of rev-vdW-DF2's simulation at 275 °C, on each nm². Only the largest amounts are given.", "doses": [{"dose": "NiCl2", "gases_given_off_less_taken_up": {"NiCl2(g)": -2.2, "[NiCl2]2(g)": -0.24, "Cl2(g)": 0.016}, "left_after_its_purge": {"Cl*": 8.3, "I*": 4.7}}, {"dose": "CH3CH2I", "gases_given_off_less_taken_up": {"NiCl2(g)": 0.0093}, "left_after_its_purge": {"Cl*": 8.3, "I*": 4.7}}, {"dose": "H2", "gases_given_off_less_taken_up": {"HCl(g)": 5.2, "H2(g)": -2.6}, "left_after_its_purge": {"I*": 4.7, "Cl*": 3.0}}]}, "simulated_window_up_to_400_°C": {"rev-vdW-DF2": "150 to 375 °C", "r²SCAN+rVV10": "200 to 400 °C", "optB88-vdW": "125 to 400 °C", "RPBE": "50 to 400 °C", "agreement": "All have one, and share 200 to 375 °C.", "rev-vdW-DF2, if every adsorbate crowds every other": "150 to 375 °C", "rev-vdW-DF2, if a metal atom can join or leave the film with one halogen, as at a kink": "150 to 325 °C", "caveat": "Within rev-vdW-DF2's window, a long dose of the precursor by itself favours solid NiCl2. So it would condense at this pressure.", "solids_within_a_cycle": "At 275 °C rev-vdW-DF2 favours solid NiCl2 after NiCl2, by 0.06 eV an atom. The model keeps such atoms on top, for another dose to remove, so a real film may be less pure, or that solid."}}